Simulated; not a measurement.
{"material": "amorphous SiO₂/largely crystalline HfO₂ with an oxide layer of 75% Pb and 25% Sr", "family": "dipole layers between amorphous silica and largely crystalline hafnia", "design": {"dopant": "Pb", "codopant": "Sr", "share": 25}, "added_cations_1e14_per_cm2": {"Pb": 5.44, "Sr": 1.81}, "method": "Learned potentials made this structure. NEP89 quenched the two films, and PET-MAD relaxed them, and then, with every mass set to 25 u, melted the middle of the stack at 5000 K, held it at 3200 K for 4.5 ps, cooled it to 1400 K in 9 ps and then to 100 K, and relaxed it. r²SCAN at 500 eV (PAW, Γ point, dipole correction) then relaxed it for up to 12 steps, towards 0.12 eV/Å. Atoms tagged 0 stayed where the potentials put them, and those tagged 2 moved as one body. The undoped stacks' and crystalline oxides' values were calculated beforehand in the DFT code, with the same PAW files. A threshold shift is the vacuum step of a blank, which is the same stack with a layer of HfO₂, less this stack's.", "check_against_measurements": "This method missed its check: for six elements, differences between mean shifts were 0.32 V off, where 0.25 was allowed and predicting no change gives 0.44. That supports a large change's direction, and not its size. The other quantities are unchecked. No measured shift was compared for Pb. Measured with Sr alone, in other stacks: the most negative of five caps of unknown dose (Kirsch et al., Applied Physics Letters, 2008), whose shifts were 0.25 to 0.6 V in size (Sivasubramani et al., VLSI Symposium 2007).", "limits": "There is no silicon channel, gate metal or fixed charge, and the layer was put at the interface by hand. The potentials have no explicit long-range electrostatics. PET-MAD's energies favour large dipoles more than r²SCAN's do, so it probably exaggerates differences between layers. The slab's free faces can set its gap. The melt's height is fixed by an assumed volume for each oxide, which the added thickness mostly repeats.", "note": "This is one small glass. Its step scatters from glass to glass by 0.6 to 1.2 V, depending on the layer, so only the mean of many is a prediction. A state's shares are as the DFT code divides it among the atoms, and another division would give other shares.", "zero_of_the_shifts": "The blank only adds HfO₂ to HfO₂, which should shift nothing, yet its vacuum step lies 0.26 ± 0.05 V from that of the stack with no layer, for an unknown cause. So the zero of these shifts is unsure by about that much, and those from the blank were mostly more negative than the measured ones.", "threshold_shift_of_all_cells_V": {"mean": -1.01, "standard_error": 0.082, "cells": 128, "mean_from_the_stack_with_no_layer": -0.745}, "r2SCAN": {"vacuum_step_hafnia_less_silica_eV": -0.413, "slab_gap_eV": 3.557, "highest_filled_state_shares": {"Si": 0.0, "O": 0.67, "Hf": 0.02, "Pb": 0.3, "Sr": 0.01}, "lowest_empty_state_shares": {"Si": 0.02, "O": 0.42, "Hf": 0.17, "Pb": 0.36, "Sr": 0.03}, "threshold_shift_V": -1.113, "largest_force_left_eV_per_angstrom": 0.102, "dopants": {"Pb": {"effective_coordination_number": 2.85, "oxygen_bond_angstrom": 2.255, "share_of_its_oxygens_on_Si": 0.5, "share_of_its_oxygens_on_Hf": 0.33}, "Sr": {"effective_coordination_number": 4.76, "oxygen_bond_angstrom": 2.508, "share_of_its_oxygens_on_Si": 0.33, "share_of_its_oxygens_on_Hf": 0.67}}, "Si_O_Si_bridges": 45, "oxygens_on_one_Si": 6, "O_O_bonds": 0}, "structure_from_the_learned_potentials": {"cell_angstrom": [10.5, 10.5, 30.0], "elements": "Si Si O O Si O Si O Si Si O O O O O O Si O O Si O O Si O O O O O Si O O O O Si O O Si Si O O Si O Si Si O O Si Si O O O O O O Si O O O O O O O Si O O Si O Si Si O O Si O O O Hf Hf O Hf Hf O Hf Hf O O O O O O Hf O O O O O O O O O Hf Hf O O O Hf Hf O O O Hf O O O O Hf O Hf O O Hf Hf O Hf Hf Hf Hf O O O O O Hf O Hf O O O O O Hf O O O Hf Pb Pb Sr Pb O O O O O Pb Sr Pb O O O Pb", "tags": "1010111100011110001000011011000000011001111000111010100111000110000100011122122211121221221112212221211211121222212111221211212111222211212111221111111111111111", "positions_angstrom": [[0.492, 3.328, 12.256], [3.743, 7.962, 6.388], [0.799, 7.1, 12.561], [6.683, 7.696, 8.283], [10.093, 6.247, 11.968], [1.338, 7.986, 9.63], [6.958, 10.196, 11.843], [2.705, 5.638, 9.455], [7.82, 4.75, 7.441], [2.595, 2.684, 7.718], [5.491, 1.182, 6.554], [3.47, 0.418, 13.315], [3.501, 5.429, 12.96], [6.076, 0.765, 12.718], [6.149, 9.888, 10.472], [7.615, 5.301, 8.96], [2.109, 6.927, 8.698], [10.08, 1.79, 8.554], [6.424, 6.774, 10.766], [6.416, 6.373, 9.168], [4.412, 10.348, 8.516], [3.906, 3.559, 8.037], [4.159, 0.345, 6.98], [0.731, 0.45, 15.349], [7.048, 8.758, 12.571], [9.396, 4.462, 7.278], [4.527, 2.889, 12.855], [4.288, 1.149, 10.853], [6.806, 7.455, 6.671], [1.114, 6.364, 7.566], [6.284, 1.548, 9.051], [2.072, 2.208, 9.154], [2.573, 7.153, 5.536], [4.028, 4.717, 9.158], [5.128, 5.672, 8.505], [10.5, 2.946, 10.767], [10.209, 7.831, 9.71], [6.64, 1.864, 7.485], [7.368, 5.939, 6.416], [0.071, 2.285, 13.408], [10.21, 0.858, 14.155], [10.245, 4.723, 12.562], [9.876, 10.24, 11.494], [9.496, 8.738, 6.743], [3.752, 9.564, 6.088], [1.523, 3.654, 7.044], [4.507, 1.265, 12.475], [0.607, 1.846, 9.766], [4.306, 4.174, 10.663], [0.493, 5.216, 5.348], [8.582, 6.628, 12.437], [6.892, 3.44, 7.208], [6.26, 6.395, 13.458], [9.544, 8.254, 8.304], [1.056, 6.641, 5.974], [10.004, 6.335, 10.313], [9.611, 8.8, 10.84], [0.52, 0.45, 10.582], [3.296, 7.754, 7.952], [2.926, 1.389, 6.827], [8.011, 1.134, 7.088], [10.389, 10.19, 13.01], [3.57, 4.063, 12.147], [10.473, 7.84, 5.791], [5.292, 7.533, 6.056], [9.605, 1.288, 7.06], [10.063, 10.273, 6.678], [5.25, 0.497, 9.722], [0.107, 3.94, 6.34], [7.954, 8.522, 6.201], [10.096, 2.412, 5.952], [7.049, 7.148, 12.274], [3.202, 9.33, 20.937], [6.976, 3.602, 15.058], [1.937, 4.038, 22.835], [8.657, 0.536, 24.217], [7.112, 2.337, 19.251], [4.655, 7.542, 22.641], [3.41, 0.539, 24.226], [6.071, 2.288, 23.116], [5.705, 7.44, 18.85], [1.894, 9.302, 19.456], [1.956, 2.322, 19.366], [9.908, 4.041, 22.631], [0.627, 2.305, 20.959], [9.907, 0.54, 22.634], [4.706, 2.292, 24.593], [5.774, 9.277, 20.888], [4.656, 0.542, 22.639], [0.824, 5.789, 23.116], [0.665, 4.027, 18.945], [7.063, 9.247, 16.985], [7.346, 5.857, 17.232], [9.905, 7.54, 22.632], [1.936, 7.541, 22.836], [8.603, 2.318, 20.657], [9.954, 2.291, 24.591], [7.514, 9.29, 24.64], [7.514, 5.784, 24.646], [6.824, 9.249, 18.916], [6.071, 9.289, 23.118], [0.61, 7.549, 18.963], [3.014, 0.514, 18.974], [2.264, 2.289, 24.652], [9.837, 7.368, 20.513], [9.801, 0.669, 20.537], [3.303, 2.28, 20.839], [2.265, 9.289, 24.651], [8.209, 7.803, 19.432], [3.409, 7.539, 24.228], [7.186, 0.538, 22.825], [4.656, 4.046, 22.641], [1.936, 0.539, 22.838], [2.916, 7.943, 14.596], [0.823, 2.288, 23.12], [5.815, 2.255, 20.99], [7.138, 5.827, 19.244], [5.807, 5.838, 20.964], [9.955, 9.285, 24.591], [8.66, 7.535, 24.218], [9.776, 4.079, 20.444], [7.513, 2.286, 24.64], [4.478, 0.556, 20.514], [4.438, 7.545, 20.478], [0.822, 9.288, 23.12], [1.997, 5.784, 18.916], [7.186, 4.039, 22.826], [2.488, 5.907, 17.057], [7.775, 2.03, 17.344], [8.353, 0.033, 19.384], [7.183, 7.537, 22.833], [3.409, 4.038, 24.227], [9.955, 5.786, 24.588], [8.659, 4.036, 24.216], [0.614, 5.76, 20.942], [0.526, 0.594, 18.914], [4.706, 5.79, 24.603], [8.732, 0.902, 14.794], [2.263, 5.789, 24.647], [4.472, 4.047, 20.482], [3.33, 5.798, 20.501], [8.409, 4.086, 18.906], [4.708, 9.291, 24.597], [6.069, 5.786, 23.124], [8.659, 4.185, 16.561], [6.904, 4.17, 13.02], [9.315, 0.019, 17.036], [2.865, 10.127, 15.304], [8.384, 0.411, 11.537], [0.34, 9.298, 20.938], [5.803, 0.644, 18.964], [5.922, 4.017, 19.085], [2.099, 3.39, 12.121], [6.592, 1.44, 15.547], [5.875, 7.238, 16.091], [2.983, 7.645, 12.364], [8.601, 5.73, 20.731], [3.158, 3.864, 18.885], [3.093, 7.806, 18.925], [1.801, 6.022, 15.033]]}, "structure_after_r2SCAN": {"cell_angstrom": [10.5, 10.5, 30.0], "elements": "Si Si O O Si O Si O Si Si O O O O O O Si O O Si O O Si O O O O O Si O O O O Si O O Si Si O O Si O Si Si O O Si Si O O O O O O Si O O O O O O O Si O O Si O Si Si O O Si O O O Hf Hf O Hf Hf O Hf Hf O O O O O O Hf O O O O O O O O O Hf Hf O O O Hf Hf O O O Hf O O O O Hf O Hf O O Hf Hf O Hf Hf Hf Hf O O O O O Hf O Hf O O O O O Hf O O O Hf Pb Pb Sr Pb O O O O O Pb Sr Pb O O O Pb", "tags": "1010111100011110001000011011000000011001111000111010100111000110000100011122122211121221221112212221211211121222212111221211212111222211212111221111111111111111", "positions_angstrom": [[0.596, 3.261, 12.261], [3.743, 7.962, 6.388], [0.87, 6.97, 12.477], [6.683, 7.696, 8.283], [10.141, 6.147, 11.904], [1.333, 7.979, 9.62], [7.062, 10.157, 11.808], [2.702, 5.629, 9.445], [7.82, 4.75, 7.441], [2.595, 2.684, 7.718], [5.491, 1.182, 6.554], [3.642, 0.332, 13.317], [3.623, 5.397, 12.972], [6.21, 0.762, 12.666], [6.244, 9.876, 10.431], [7.615, 5.301, 8.96], [2.109, 6.927, 8.698], [10.08, 1.79, 8.554], [6.436, 6.763, 10.767], [6.416, 6.373, 9.168], [4.412, 10.348, 8.516], [3.906, 3.559, 8.037], [4.159, 0.345, 6.98], [1.123, 0.33, 15.212], [7.121, 8.718, 12.541], [9.396, 4.462, 7.278], [4.595, 2.849, 12.84], [4.342, 1.104, 10.863], [6.806, 7.455, 6.671], [1.114, 6.364, 7.566], [6.284, 1.548, 9.051], [2.072, 2.208, 9.154], [2.573, 7.153, 5.536], [4.028, 4.717, 9.158], [5.128, 5.672, 8.505], [10.537, 2.73, 10.85], [10.212, 7.77, 9.692], [6.64, 1.864, 7.485], [7.368, 5.939, 6.416], [0.316, 2.252, 13.478], [10.548, 0.742, 14.074], [10.256, 4.618, 12.497], [9.987, 10.147, 11.421], [9.496, 8.738, 6.743], [3.752, 9.564, 6.088], [1.523, 3.654, 7.044], [4.627, 1.228, 12.473], [0.634, 1.744, 9.741], [4.37, 4.174, 10.642], [0.493, 5.216, 5.348], [8.638, 6.554, 12.371], [6.892, 3.44, 7.208], [6.383, 6.349, 13.485], [9.544, 8.254, 8.304], [1.056, 6.641, 5.974], [10.041, 6.25, 10.242], [9.613, 8.691, 10.858], [0.567, 0.261, 10.368], [3.296, 7.754, 7.952], [2.926, 1.389, 6.827], [8.011, 1.134, 7.088], [10.709, 10.164, 12.848], [3.671, 4.041, 12.135], [10.473, 7.84, 5.791], [5.292, 7.533, 6.056], [9.605, 1.288, 7.06], [10.063, 10.273, 6.678], [5.287, 0.466, 9.72], [0.107, 3.94, 6.34], [7.954, 8.522, 6.201], [10.096, 2.412, 5.952], [7.107, 7.1, 12.265], [3.877, 9.202, 20.723], [7.412, 3.43, 14.976], [2.623, 3.918, 22.636], [9.342, 0.417, 24.018], [7.786, 2.225, 19.099], [5.341, 7.423, 22.442], [4.096, 0.42, 24.027], [6.757, 2.169, 22.917], [6.362, 7.307, 18.674], [2.568, 9.178, 19.245], [2.63, 2.204, 19.158], [10.593, 3.922, 22.431], [1.32, 2.188, 20.756], [10.592, 0.42, 22.435], [5.392, 2.173, 24.394], [6.446, 9.15, 20.7], [5.342, 0.423, 22.439], [1.509, 5.67, 22.917], [1.334, 3.904, 18.736], [7.626, 9.146, 16.838], [7.985, 5.741, 17.041], [10.59, 7.421, 22.432], [2.622, 7.421, 22.637], [9.3, 2.199, 20.467], [10.64, 2.172, 24.392], [8.2, 9.17, 24.441], [8.199, 5.665, 24.446], [7.472, 9.119, 18.78], [6.756, 9.17, 22.919], [1.264, 7.44, 18.743], [3.684, 0.395, 18.778], [2.949, 2.17, 24.453], [10.52, 7.255, 20.309], [10.492, 0.548, 20.346], [3.981, 2.166, 20.629], [2.95, 9.17, 24.452], [8.88, 7.672, 19.231], [4.094, 7.42, 24.029], [7.871, 0.419, 22.626], [5.342, 3.927, 22.442], [2.622, 0.42, 22.639], [2.927, 7.908, 14.44], [1.509, 2.169, 22.921], [6.492, 2.141, 20.801], [7.826, 5.706, 19.064], [6.49, 5.718, 20.768], [10.641, 9.166, 24.392], [9.345, 7.416, 24.018], [10.459, 3.958, 20.241], [8.198, 2.167, 24.44], [5.139, 0.44, 20.323], [5.098, 7.412, 20.294], [1.508, 9.169, 22.92], [2.669, 5.651, 18.724], [7.872, 3.92, 22.627], [3.106, 5.777, 16.841], [8.407, 1.875, 17.198], [9.015, -0.123, 19.262], [7.868, 7.417, 22.634], [4.094, 3.919, 24.028], [10.64, 5.667, 24.389], [9.345, 3.917, 24.016], [1.301, 5.652, 20.722], [1.183, 0.482, 18.704], [5.391, 5.67, 24.403], [9.085, 0.635, 14.713], [2.948, 5.67, 24.448], [5.148, 3.929, 20.287], [4.005, 5.672, 20.314], [9.074, 3.962, 18.716], [5.393, 9.172, 24.398], [6.754, 5.667, 22.925], [9.202, 4.016, 16.328], [7.068, 4.096, 13.009], [9.895, -0.188, 16.916], [3.188, 9.959, 15.28], [8.513, 0.344, 11.543], [1.037, 9.177, 20.736], [6.467, 0.525, 18.795], [6.589, 3.895, 18.891], [2.178, 3.433, 12.038], [7.053, 1.218, 15.564], [6.374, 7.102, 16.066], [3.011, 7.597, 12.265], [9.293, 5.611, 20.535], [3.832, 3.758, 18.688], [3.755, 7.664, 18.727], [2.075, 5.887, 14.97]]}, "run_times": ["melt and quench of 2 cells with the learned potential PET-MAD, 64 runs (160 atoms): 2,044 to 4,398 s each on 4 vCPUs (AMD EPYC, Intel Xeon).", "r²SCAN relaxation, 128 runs (160 atoms): 132 to 1,260 s each on 16 vCPUs (AMD EPYC, Intel Xeon).", "HSE06 single point, 4 runs (160 atoms): 402 to 963 s each on 16 vCPUs (AMD EPYC, Intel Xeon)."]}